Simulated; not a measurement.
{"fragment": "NH", "formula": "HN", "face": "Ir(111)", "about": "Part of a network of reactions for the thermal atomic layer deposition of Ir on itself. The slab was cut from the crystal at rev-vdW-DF2's lattice (a = 3.859 Å), and is 11.1 Å thick, with its lowest 67% of atoms held. In rev-vdW-DF2's tests of this slab with Cl, CO and an adatom, a finer k-mesh than the energies' moved an energy of adsorption by up to 0.02 eV (1.0%), a wider cell (where the site was the same) by 0.05 eV (2.3%), and more held layers by 0.06 eV (2.9%), where the percentages are of those energies' mean size.", "method": "Plane-wave PAW DFT. rev-vdW-DF2 made the structures and vibrations, from starts that learned potentials proposed, and r²SCAN+rVV10, optB88-vdW and RPBE are single points on those structures. optB88-vdW is close kin to rev-vdW-DF2, so their agreement shows little, and RPBE has no dispersion, so it binds large fragments too weakly. A star marks what is adsorbed. Each fragment is alone in its cell on a clean face, where a film that grows is crowded and rough. Energies are electronic, with no zero-point energy unless they say so. The slab is Ir96, with its lowest 64 atoms held, in a cell of 1.03 nm² by 27.5 Å, with a dipole correction. Its k-mesh is 2×2 shifted for structures and 3×3 shifted for energies, which are extrapolated from a Gaussian smearing of 0.2 eV. Each energy had a search for lower electronic states. rev-vdW-DF2's also tested for a magnet, and the other methods have spin only where it found one. Free molecules and solids were relaxed in rev-vdW-DF2 too, in cells and meshes of their own, and each method has one cutoff for them and the slab. Atoms count as bonded within 1.22 times the sum of their covalent radii plus 0.1 Å, and hollows of different stacking aren't told apart. Wavenumbers are with the slab held still, so by the reduced mass the stretch of a bond to one of its atoms is too low, by up to about half where that atom is much the lighter.", "search": "The learned potential PET-MAD relaxed 32 starts, which were made by docking it at random sites. It then tried 16 changes to the lowest. Another learned potential relaxed 48 more starts. DFT relaxed 2 of the proposed structures.", "known_errors": ["Against 9 binding energies of H, O and small molecules on Ru, Rh and Ir, derived from measurements, the mean absolute error was 0.33 eV (29% of the mean size) in rev-vdW-DF2, 0.49 (43%) in r²SCAN+rVV10, 0.33 (29%) in optB88-vdW and 0.29 (25%) in RPBE. In rev-vdW-DF2, all of them were too strong. RPBE's error is mostly that of NH₃ and two alkanes, which it binds too weakly or not at all. In rev-vdW-DF2, 7 differences between them of over 0.2 eV (0.61 on average) were 25% off, and 100% had the right sign. So rev-vdW-DF2 missed our pass mark (0.2 eV and 25%, with differences under 50% off and 85% right in sign). Trends between faces are barely tested. No measured case had a halogen, a precursor or a large ligand, or was on Mo or a compound.", "A random 75 early fragments were searched again, about three times as hard and from another seed. In rev-vdW-DF2 that found a state over 0.1 eV lower (3% of a mean formation energy) in 6 of them, by at most 0.8 eV. The larger ones among them had had about 50 to 65 starts on PET-MAD, where later ones have 112."], "formation_energy_eV": {"reaction": "NH3(g) → NH* + H2(g)", "rev-vdW-DF2": -0.21, "r²SCAN+rVV10": -0.24, "optB88-vdW": -0.19, "RPBE": 0.3, "range": "0.54 eV, 230% of their mean size (0.05 eV without RPBE)", "signs": "differ, but only by RPBE's"}, "in_rev-vdW-DF2": {"bonded": "N to 3 Ir", "bonds_to_the_slab_Å": {"N1–Ir(s)": [2.02, 2.02, 2.02]}, "own_bonds_Å": {"N1–H2": 1.02}, "bader_charge_e": -0.52, "bader_charges_e": {"N1": -0.94, "H2": 0.42}, "work_function_eV": {"clean": 5.75, "with_it": 5.35}, "d_band_centre_of_the_bonded_atoms_when_clean_eV": -2.13, "largest_move_of_a_slab_atom_Å": 0.11, "wavenumbers_cm-1": "425 430 574 761 768 3380", "poses_and_their_eV_above_it_on_the_structures_mesh": [["N to 3 Ir", 0.0], ["N to 3 Ir", 0.06]], "structure_Å": "N1 0.00 0.00 1.30; H2 0.00 0.00 2.33; Ir(s) 0.01 -1.62 0.09; Ir(s) -1.40 0.81 0.10; Ir(s) 1.41 0.80 0.09"}, "run_times": ["a search for a fragment's poses with the learned potential PET-MAD (98 atoms): 91 s on 16 vCPUs (AMD EPYC).", "relaxations with a learned potential, and not DFT (98 atoms): 5 s on one shared H100.", "rev-vdW-DF2 relaxation of a slab, 3 runs (96 to 98 atoms): 56 to 74 s each on 16 vCPUs (AMD EPYC).", "rev-vdW-DF2 single point on a slab, with a search for lower electronic states, 3 runs (96 to 98 atoms): 30 to 457 s each on 16 vCPUs (AMD EPYC).", "r²SCAN+rVV10 single point on a slab, with a search for lower electronic states, 2 runs (96 to 98 atoms): 206 to 211 s each on 16 vCPUs (AMD EPYC).", "optB88-vdW single point on a slab, with a search for lower electronic states, 2 runs (96 to 98 atoms): 52 to 60 s each on 16 vCPUs (AMD EPYC).", "RPBE single point on a slab, with a search for lower electronic states, 2 runs (96 to 98 atoms): 37 to 39 s each on 16 vCPUs (AMD EPYC).", "rev-vdW-DF2 force constants of an adsorbate by finite differences in the DFT code (98 atoms): 307 s on 16 vCPUs (AMD EPYC)."]}